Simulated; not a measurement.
{"material": "A free film of monoclinic (P2₁/c) ZrO2 with (-101) faces, 8 layers of cations thick, at its crystal's own lattice, with 3 × (NH3 taken up) on each face of the cell", "series": ["A free film of monoclinic (P2₁/c) ZrO2 with (-101) faces, 8 layers of cations thick, at its crystal's own lattice, with both faces ended alike. What changes is the ending.", "A free film of a compound in the phase monoclinic (P2₁/c) with (-101) faces, 8 layers of cations thick, at its crystal's own lattice, with 3 × (NH3 taken up) on each face of the cell. What changes is the compound.", "A free film of ZrO2 with faces that come from the fluorite cube's {110}, 8 layers of cations thick, at its crystal's own lattice, with 3 × (NH3 taken up) on each face of the cell. What changes is the phase and its face.", "A free film of monoclinic (P2₁/c) ZrO2 with (-101) faces, 8 layers of cations thick, at its crystal's own lattice, with n × (NH3 taken up) on each face of the cell. What changes is the number n."], "method": "Plane-wave PAW DFT in VASP 6.6.1, with static nuclei and a 600 eV cutoff, on a neutral periodic film of Zr16O32H18N6 with 14 Å of vacuum and a dipole correction. It was cut from the crystal's r²SCAN+rVV10 structure (indexed on a cell of 5.130, 5.234 and 5.291 Å at 90.0°, 99.1° and 90.0°), with a face of 5.234 × 6.760 Å at 90.0°. Energies are on a 2×1 k-mesh that is shifted off Γ. Levels are on a 2×2 one with Γ, which can miss a band's edge, and so are HSE06's energies, as differences from r²SCAN+rVV10's. One-shot HSE06 is HSE06's energy and levels on r²SCAN+rVV10's orbitals, without self-consistency. There is no vibrational energy, substrate or electrode. The learned potential PET-MAD, with an electrostatic term of ours, relaxed 723 arrangements of a face on 1 cut of the crystal, with the inside held, and then 48 whole films. It also relaxed 4 starts made from the forms that like films take at another thickness or strain, in a smaller cell or in a like compound. With steps from PET-MAD, r²SCAN+rVV10 relaxed 8 structures, and this is the lowest that keeps the phase. The others ended +0.03, +0.04, +0.07, +0.08, +0.12, +0.14 and +0.15 eV from it. No larger cell was searched, and no other phase unless this film or a like one fell into it. Every atom was free, with no symmetry. The other functionals' values are single points on that structure and on its crystal's. By our own marks, a film keeps its phase if at most a twentieth of its middle layers' bonds break, as few are new, and as vectors they lie within 0.42 Å of the crystal's on average. A bond that moves by over 1.2 Å counts as broken.", "known_errors": ["r²SCAN+rVV10's adsorption energies of water, with no vibrations, against 10 heats measured on oxides' powders: 39% off on average (our mark is 25%), and 10 are too large in size; the changes between them are 59% off (mark 50%), and 26 of 33 go the right way. This missed our marks.", "r²SCAN+rVV10's adsorption energies of water and ammonia, with no vibrations, against 6 from thermal desorption off single faces of TiO2 and MgO: 24% off on average (our mark is 25%), and 5 are too large in size; the changes between them are 40% off (mark 50%), and 6 of 6 go the right way. This met our marks.", "r²SCAN+rVV10's surface energies with water, against 7 measured on powders: 62% off on average (our mark is 25%), and 0 are too large in size; the changes between them are 92% off (mark 50%), and 13 of 17 go the right way. This missed our marks.", "The crystals' ionisation energies in HSE06, one-shot or self-consistent, against 9 from photoemission on oxides and GaN: 7% off on average (our mark is 10%), and 3 are too large in size; the changes between them are 71% off (mark 50%), and 24 of 27 go the right way. This missed our marks.", "A search with twice the effort, from another seed, found a lower form, by over 0.02 J/m², in 3 of 34 films with an ending or moved ions that keep their phase. The largest gain was 0.09 J/m², or 8% of their mean surface energy.", "The records give the forms so found, but a film with no such start may have missed as much.", "With hydrogen on the faces, the levels depend on which of several nearly tied arrangements is lowest. In 33 of our first 94 watered films with several forms, those within 0.1 eV of each other differed by over 0.5 eV in the vacuum's step, and by up to 1.9 eV, or 30% of an ionisation energy.", "In PBEsol, Quantum ESPRESSO's energies for each area differ from VASP's by 1.1% on average, in 82 of our bare films.", "On average over the 319 of our bare ZrO2 films that had both, one-shot HSE06 differs from self-consistent HSE06 by 0.2% in the energy for each area, +0.05 eV (+0.6%) in the ionisation energy and +0.12 eV (+2.4%) in the gap."], "doubts": ["Some of these results are doubtful; see the notes after them."], "thickness_at_the_crystal's_density_nm": 1.59, "r²SCAN+rVV10_phase": "Of the 78 bonds that its middle has as cut, it has broken 0, and it has made 0 new. As vectors they lie 0.05 Å from the crystal's. The coordination there is 6.7. So it keeps its phase.", "energies": {"about": "The film's energy over that of its crystal and the gases, for the area of its two faces, so it's their mean. The cell takes up 6 NH3, as free molecules at 0 K.", "surface_energy_J_per_m2": {"r²SCAN+rVV10": 0.308, "r²SCAN": 0.312, "PBEsol": 0.236, "LDA": -0.03, "one-shot HSE06": 0.414, "spread_as_percent_of_the_main_value": 144}, "the_compound's_usual_phase": "monoclinic (P2₁/c)", "the_film's_energy_over_that_phase's_crystal_and_the_gases_meV_per_cation": {"r²SCAN+rVV10": 85.1, "r²SCAN": 86.0, "PBEsol": 65.1, "LDA": -8.2, "one-shot HSE06": 114.3}, "coverage": "8.48 × (NH3 taken up) per nm²", "energy_of_the_change_from_the_bare_film_eV": {"for": "each (NH3 taken up)", "r²SCAN+rVV10": -0.991, "r²SCAN": -0.849, "PBEsol": -0.814, "LDA": -1.138, "one-shot HSE06": -0.702, "methods_agree_on_the_sign": "yes"}}, "r²SCAN+rVV10_stress": {"about": "The film's stress beyond its crystal's, as the mean of its two faces. It's positive where a face would shrink, and x is along the cell's first axis.", "surface_stress_N_per_m": {"xx": -0.01, "yy": 0.77, "xy": 0.02}}, "levels_eV": {"the_top's_vacuum_over_the_bottom's": {"r²SCAN+rVV10": 0.0, "r²SCAN": 0.0, "PBEsol": -0.01, "LDA": -0.01}, "about_the_edges": "Against the vacuum beside each face. The film's own edges are its last filled and first empty levels, wherever in the film they lie. The crystal's edges are those of the bulk, placed by the mean potential at the middle layers' cations, so they leave out surface states and confinement.", "the_film's_own_edges": {"r²SCAN+rVV10": {"top": {"ionisation_energy": 4.35, "electron_affinity": 0.58}, "bottom": {"ionisation_energy": 4.35, "electron_affinity": 0.59}, "gap": 3.77}, "one-shot HSE06": {"top": {"ionisation_energy": 5.08, "electron_affinity": 0.65}, "bottom": {"ionisation_energy": 5.08, "electron_affinity": 0.65}, "gap": 4.43}}, "the_crystal's_edges": {"r²SCAN+rVV10": {"top": {"ionisation_energy": 4.35, "electron_affinity": 0.2}, "bottom": {"ionisation_energy": 4.35, "electron_affinity": 0.21}, "gap": 4.14}, "one-shot HSE06": {"top": {"ionisation_energy": 5.08, "electron_affinity": -0.23}, "bottom": {"ionisation_energy": 5.08, "electron_affinity": -0.23}, "gap": 5.31}}, "change_in_the_crystal's_ionisation_energy_from_the_bare_film_as_the_faces'_mean": {"r²SCAN+rVV10": -2.32, "one-shot HSE06": -2.33, "methods_agree_on_the_sign": "yes"}}, "r²SCAN+rVV10_structure": {"about": "Coordinations are Hoppe's effective ones, with their weighted bond lengths. An anion's charge is Bader's, with its hydrogens'. A face's anions are those down to 1.2 Å under its outer layer of cations.", "space_group_within_0.05_A": "P2_1", "its_cut_leaves_two_like_faces": true, "the_crystal": {"coordination": 6.7, "bond_A": 2.143, "bader_charge_e": 2.67, "anions": ["4 O on 3 cations at 2.10 Å, -1.31 e", "4 O on 4 cations at 2.21 Å, -1.36 e"]}, "layers_of_cations_from_the_top": {"coordination": [6.4, 6.8, 6.7, 6.7, 6.7, 6.7, 6.8, 6.4], "bond_A": [2.163, 2.144, 2.144, 2.143, 2.143, 2.144, 2.144, 2.162], "bader_charge_e": [2.63, 2.68, 2.67, 2.67, 2.67, 2.67, 2.68, 2.63]}, "spacings_between_them_A": [1.932, 2.012, 1.995, 1.986, 1.995, 2.012, 1.932], "their_changes_from_the_crystal's_percent": [-2.5, 1.5, 0.6, 0.2, 0.6, 1.5, -2.5], "each_face's_anions_and_any_foreign_ones_inside": {"top": ["1 NH2 on 2 cations at 2.33 Å, -0.64 e", "2 NH3 on 1 cation at 2.46 Å, +0.04 e", "4 O on 3 cations at 2.11 Å, -1.32 e", "1 OH on 1 cation at 2.15 Å, -0.73 e"], "bottom": ["1 NH2 on 2 cations at 2.33 Å, -0.64 e", "2 NH3 on 1 cation at 2.45 Å, +0.04 e", "4 O on 3 cations at 2.11 Å, -1.32 e", "1 OH on 1 cation at 2.15 Å, -0.73 e"]}, "cell_A": [[5.234, 0.0, 0.0], [0.0, 6.76, 0.0], [0.0, 0.0, 34.5]], "fractional_positions": {"H": "0.8691 0.1790 0.7972; 0.2904 0.0708 0.7838; 0.9839 0.3700 0.7719; 0.6821 0.3148 0.7692; 0.8362 0.7674 0.7600; 0.2769 0.8577 0.7596; 0.3701 0.5075 0.7445; 0.4507 0.0409 0.7436; 0.6184 0.7854 0.7268; 0.1201 0.7347 0.2730; 0.9516 0.4787 0.2568; 0.8720 0.0118 0.2555; 0.7786 0.6615 0.2404; 0.3387 0.7519 0.2399; 0.1842 0.2044 0.2307; 0.4862 0.1493 0.2281; 0.7939 0.4479 0.2164; 0.3719 0.3404 0.2028", "N": "0.8579 0.2531 0.7717; 0.2820 0.0103 0.7570; 0.8055 0.8137 0.7324; 0.3072 0.7060 0.2675; 0.7838 0.5090 0.2432; 0.3602 0.2662 0.2283", "O": "0.2293 0.5970 0.7489; 0.7638 0.3856 0.7034; 0.2414 0.3161 0.6954; 0.1902 0.8901 0.6809; 0.6818 0.0566 0.6698; 0.7456 0.6486 0.6485; 0.2604 0.5782 0.6405; 0.3297 0.1534 0.6193; 0.8323 0.3230 0.6124; 0.7559 0.9049 0.5900; 0.2406 0.8340 0.5831; 0.1656 0.4178 0.5605; 0.6639 0.5817 0.5549; 0.7412 0.1654 0.5323; 0.2564 0.0945 0.5255; 0.3340 0.6780 0.5026; 0.8340 0.8415 0.4974; 0.7565 0.4250 0.4745; 0.2414 0.3541 0.4677; 0.1642 0.9378 0.4451; 0.6660 0.1017 0.4395; 0.7410 0.6855 0.4169; 0.2564 0.6147 0.4100; 0.3328 0.1966 0.3876; 0.8307 0.3661 0.3808; 0.7611 0.9414 0.3595; 0.2465 0.8709 0.3514; 0.1819 0.4630 0.3301; 0.6906 0.6295 0.3191; 0.7420 0.2037 0.3047; 0.2647 0.1340 0.2966; 0.7309 0.9224 0.2511", "Zr": "0.9682 0.1058 0.7082; 0.0421 0.5953 0.6936; 0.5410 0.3506 0.6533; 0.4576 0.8678 0.6365; 0.9556 0.6107 0.5941; 0.0406 0.1286 0.5791; 0.5405 0.8717 0.5365; 0.4570 0.3877 0.5210; 0.9572 0.1317 0.4790; 0.0407 0.6479 0.4635; 0.5411 0.3910 0.4209; 0.4562 0.9087 0.4059; 0.9584 0.6517 0.3635; 0.0418 0.1691 0.3467; 0.5430 0.9245 0.3064; 0.4690 0.4138 0.2917"}}, "notes_on_the_results": {"doubts": ["The first empty level of the film lies so near the vacuum's that it may be a state of the vacuum."]}, "run_times": ["a crystal's r²SCAN+rVV10 relaxation in VASP, with steps from PET-MAD (12 atoms): 274 s on 16 vCPUs (AMD EPYC).", "a search of the faces with the learned potential PET-MAD, 5 runs (48 to 72 atoms): 136 to 652 s each on 16 vCPUs (AMD EPYC, Intel Xeon).", "a film's r²SCAN+rVV10 relaxation in VASP, with steps from PET-MAD, 12 runs (48 to 72 atoms): 572 to 2,239 s each on 16 vCPUs (AMD EPYC, Intel Xeon).", "relaxations with the learned potential PET-MAD, 4 runs (48 to 72 atoms): 42 to 104 s each on 8 vCPUs (AMD EPYC).", "a film's single points in VASP, in r²SCAN+rVV10, r²SCAN, PBEsol and the LDA, with Bader's charges by critic2, 2 runs (48 to 72 atoms): 662 to 823 s each on 16 vCPUs (AMD EPYC, Intel Xeon).", "a film's one-shot HSE06 single point in VASP, after one in r²SCAN+rVV10, 2 runs (48 to 72 atoms): 820 to 1,137 s each on 16 vCPUs (AMD EPYC, Intel Xeon).", "a crystal's single points in VASP, in r²SCAN+rVV10, r²SCAN, PBEsol and the LDA, with Bader's charges by critic2 (12 atoms): 153 s on 8 vCPUs (AMD EPYC).", "a crystal's one-shot HSE06 single point in VASP, after one in r²SCAN+rVV10, 2 runs (12 atoms): 177 to 197 s each on 8 vCPUs (AMD EPYC).", "a crystal's single points in VASP, in r²SCAN+rVV10, r²SCAN, PBEsol and the LDA, with Bader's charges by critic2 (12 atoms): 179 s on 16 vCPUs (AMD EPYC).", "a film's HSE06 single point in VASP, after one in r²SCAN+rVV10 (48 atoms): 4,230 s on 32 vCPUs (Intel Xeon).", "a crystal's HSE06 single point in VASP, after one in r²SCAN+rVV10 (12 atoms): 1,122 s on 16 vCPUs (AMD EPYC).", "a molecule's r²SCAN+rVV10 relaxation in VASP, and its single points in the other functionals (4 atoms): 344 s on 16 vCPUs (Intel Xeon)."]}